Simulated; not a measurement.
{"film": "amorphous CaMgSi₂O₆", "gas": "HF", "bond": "Ca–O", "reaction": "Ca–O + HF → Ca–F + H–O", "method": "Plane-wave PAW DFT in VASP 6.6.1, at Γ, in fixed periodic cells with one molecule and no spin. The learned potential PET-MAD, with D3(BJ), proposed paths from each bond's roomiest sides, chose the bonds that DFT repeats, and chose the optimiser's steps. r²SCAN+rVV10 converged every minimum and saddle on its own forces at 400 eV, and relaxed down both sides of each saddle. Vibrations, and the energies that an outcome or a doubt quotes, are also at those settings. The other energies are single points at those structures, at 600 eV and with harder PAW datasets for most non-metals, in r²SCAN+rVV10, r²SCAN, rev-vdW-DF2 and PBE0-D3(BJ), of which the last three may prefer other structures. The top and the products were also tried as a triplet and with opposed spins, in r²SCAN+rVV10.", "cells": "The film is modelled by 6 periodic cells, with no surface, which were chosen from 8 for a low energy, a wide gap and few dangling bonds. First the learned potential PET-MAD-S 1.6 quenched them from the melt at a median of about 70 K/ps, with springs to keep hot anions from pairing. r²SCAN, in an earlier build of our DFT code, then aged each by keeping whichever of over 100 local disturbances lowered it, and r²SCAN+rVV10 relaxed it to zero stress. This record uses 3 of them, with their atoms relaxed again in VASP.", "atoms_in_a_cell": {"Ca": 11, "Mg": 11, "O": 66, "Si": 22}, "check_against_measurements": "These reactions missed our check against the literature, which is thin, and covers only H₂O and H₂ at Si–O, Ge–O, Si–Si and Si–N. With zero-point energies, r²SCAN+rVV10's lowest energies of reaction were 0.5 to 1.6 eV under four measured enthalpies, in silica, a sodium silicate and amorphous silicon, with one sign right. That mean error of 1.1 eV, or 530% of their size, misses both our first mark of 35% and the looser 0.3 eV that replaced it. Looking afterwards, we found each measured value between our lowest and typical ones, so these quickly made cells' most strained bonds are probably weaker than those that such measurements see. Only two of three measured orders were right, as H₂ came out harder to free from silicon than from its nitride. Two barriers met their mark of 25% on average, which says little: H₂'s release from silicon was 36% too high, and SiO₂'s typical barrier for H₂O matched a value that a model only extrapolates from the growth of cracks.", "known_errors": "In 14 such reactions of small molecules, all four functionals put the top too low against CCSD(T), by 0.16 to 0.23 eV on average (12 to 18%). So their agreement doesn't bound the error, and a rate may be 10³ to 10⁴ times too high at 25 °C, though tunnelling would raise the true one. Their energies of reaction were 0.03 to 0.05 eV off (4 to 8%). At 26 bonds in films, none of them a sulphide or selenide, our second DFT code agreed in r²SCAN+rVV10 to about 0.01 eV (1 to 2%). So did a 2×2×2 mesh, but for In₂O₃ and silicon's Si–Si, where it was 0.05 to 0.08 eV higher (3 to 13%). The search can miss the molecule's lowest pose near a bond, which leaves a barrier too low. The rest is by the learned potential. In a cell twice as wide, tops moved by 0.05 eV on average (3%) and products by 0.08 eV (13%), mostly down. The choice of random bonds leaves a typical value unsure by about 0.2 eV (11% of a top, and 27% of an energy of reaction), and a lowest value depends on these cells' few most strained bonds. The search is less sure in a film with a metal. In three of six such cases, twice the effort found a top or products 0.3 to 0.4 eV lower (about half the lowest values' mean size). It moved medians by up to 0.4 eV (45% of their mean size) for H₂O, and by up to 1.9 eV (160%) for HBr in Al₂O₃, so a large molecule's typical values in a dense film mean little.", "definitions": "The molecule H–Y splits across one of the film's bonds M–X, to give M–Y and X–H. Here M is Ca, X is O, and Y is the molecule's F. At a metal, Y usually ends among several cations, of which M is only one and needn't be the nearest, so a film's different bonds can give much the same products. Energies over the free gas include the strain of making room in a cell of fixed volume, which a surface would spare, and which can outweigh the bonds' own energies in a dense film or for a large molecule. The molecule reacts alone, inside the film. A second molecule, a surface, a charge or a radical can lower the barrier greatly. Other reactions, as where H goes to an atom that isn't bonded to M, weren't searched, and may be easier or end lower. These products too may lie lower once they have moved further apart. The top is the path's highest saddle, and the barrier counts from the lowest minimum found before it, which is usually the intact molecule near the bond or bound to M. Its way through the film to that minimum isn't included, and may be the slower step. The potential also proposed other forms of the molecule and of the products near the path's two ends, and the ways between those and the path weren't followed. The energy of reaction is that of the products' lowest form found. Where the film relaxed lower once the gas was taken away, energies count from that. Rates are for one bond, by harmonic transition-state theory, with no tunnelling or back reaction. Only the molecule, M, X and X's own H vibrate, none more softly than 60 cm⁻¹. A prefactor goes with the barrier as given, and so holds the zero-point term. The rate at 1 bar is the rate once there times the chance that a molecule is there, in equilibrium with an ideal gas, and free energies have each gas at 1 bar. The film needn't last at these temperatures.", "search": "The cells have 190 such bonds. The potential searched 24 at random, and 24 more whose tops or products were their cell's lowest in a quicker look at the rest. At the random ones it found the molecule falling apart once it was put there at 7, a saddle at 6, products that didn't last at 4, the molecule splitting at another bond first at 4 and other bonds reacting too or instead at 3. Those counts aren't DFT's.", "summary_eV": {"the lowest top over the free gas": {"note": "Of the 6 bonds studied, the molecule falls apart from a start with the bond already open at 2 and falls apart with no barrier once it's put there at 2. The lowest start from which it falls apart lies about 0.9 eV under the free gas, in r²SCAN+rVV10. By the potential, the molecule splits at another bond first at 4 of 24 random bonds, so it may have easier ways to react."}, "the barrier at the bond with the lowest top": {"note": "Of the 6 bonds studied, the molecule falls apart from a start with the bond already open at 2 and falls apart with no barrier once it's put there at 2. By the potential, the molecule splits at another bond first at 4 of 24 random bonds, so it may have easier ways to react."}, "the lowest energy of reaction": {"r²SCAN+rVV10": -1.9, "r²SCAN": -1.71, "rev-vdW-DF2": -1.57, "PBE0-D3(BJ)": -1.65}, "a typical top over the free gas": {"r²SCAN+rVV10": 0.08, "r²SCAN": 0.27, "rev-vdW-DF2": 0.27, "PBE0-D3(BJ)": 0.28, "note": "It's over 2 bonds. The potential found a path of this reaction's own at only 13 of 24 random bonds. Of the 3 typical bonds studied, the molecule falls apart with no barrier once it's put there at 1. M and X stay bonded at 1 of them."}, "a typical barrier": {"note": "None is given at a metal, where it would mostly measure dragging a bound molecule from another cation to a crowded bond."}, "a typical energy of reaction": {"r²SCAN+rVV10": -0.21, "r²SCAN": -0.02, "rev-vdW-DF2": -0.03, "PBE0-D3(BJ)": 0.0, "note": "It's over 3 bonds. The potential found a path of this reaction's own at only 13 of 24 random bonds. M and X stay bonded at 2 of them. A doubt at one of them: With the gas taken from the path's start, the film relaxes to a form 0.19 eV over its first, so energies over the bare film may be too high by as much."}}, "methods_agree_on": {"the sign of the lowest energy of reaction": true, "the sign of a typical energy of reaction": false, "the order of the bonds' tops": true, "the order of their energies of reaction": false}, "bonds": [{"cell": 1, "atoms_M_and_X": [5, 74], "chosen_for": "low products", "outcome": "With the bond already open, the molecule falls apart. It was let go from a structure that the potential had relaxed with the molecule held together, which is no minimum, and which r²SCAN+rVV10 at 400 eV puts about 0.3 eV under the free gas. ", "over_the_free_gas_and_the_bare_film_eV": {"products": {"r²SCAN+rVV10": -1.9, "r²SCAN": -1.71, "rev-vdW-DF2": -1.57, "PBE0-D3(BJ)": -1.65}}, "r²SCAN+rVV10": {"zero-point_energies_to_add_eV": {"products": 0.12}, "bare_film": {"M's_neighbours_Å": "O 2.23, O 2.28, O 2.38, O 2.45, O 2.77", "X's_neighbours_Å": "Si 1.62, Mg 1.91, Ca 2.45", "angles_at_X_from_M_degrees": [98, 137], "distances_Å": {"M–X": 2.45}, "Bader_charges": {"M": 1.66, "X": -1.62}, "gap_at_Γ_eV": {"r²SCAN+rVV10": 4.73, "PBE0-D3(BJ)": 6.69}}, "products": {"distances_Å": {"M–X": 3.32, "M–Y": 2.22, "Y–H": 2.9, "X–H": 0.98}, "Bader_charges": {"M": 1.64, "X": -1.52, "Y": -0.86, "H": 0.68}, "Y's_neighbours_Å": "Mg 2.04, Ca 2.22, Ca 2.43", "other_bonds_changed": {"made": {"Ca–O": 2, "Ca(M)–O": 1, "Ca–F(Y)": 1, "Mg–F(Y)": 1}, "parted": {"Ca–O": 2, "Mg–O": 1}}, "gap_at_Γ_eV": {"r²SCAN+rVV10": 4.55, "PBE0-D3(BJ)": 6.52}}, "atoms_about_M_in_the_products_Å": "Ca(M) 0.00 0.00 0.00; F(Y) -0.51 -2.14 0.29; O -1.28 1.67 0.73; O -1.47 0.17 -1.78; O 1.65 0.05 -1.75; O 0.62 2.29 -0.89; O 1.86 -1.00 1.58; H(H) 2.03 -1.79 -1.06; O(X) 1.77 -2.69 -0.78; Mg 1.15 -3.02 1.09; Si 3.33 -0.37 1.23; Mg 1.05 -0.59 -3.49; O -2.68 -1.97 1.84; Ca -2.59 -2.83 -0.79; O 0.89 -2.55 -3.21; O 4.07 -1.11 -0.04; Si 1.09 -3.61 -2.01; O 0.13 -3.44 2.76; O -0.44 -4.16 -1.61; Mg -1.88 -3.70 2.36; O 2.92 -3.72 1.66; O -1.84 -4.62 0.65; O 0.80 -5.07 0.47; Si 4.82 -1.99 -1.22; O 4.26 -1.85 -2.73; O 2.17 -4.75 -2.28; Ca 3.12 -5.21 -0.04", "rates": {"25 °C": {"free_energy_of_reaction_eV": -1.36}, "400 °C": {"free_energy_of_reaction_eV": -0.78}, "900 °C": {"free_energy_of_reaction_eV": -0.02}}}}, {"cell": 1, "atoms_M_and_X": [11, 63], "chosen_for": "a low top", "outcome": "With the bond already open, the molecule falls apart. It was let go from a structure that the potential had relaxed with the molecule held together, which is no minimum, and which r²SCAN+rVV10 at 400 eV puts about 0.8 eV under the free gas. ", "over_the_free_gas_and_the_bare_film_eV": {"products": {"r²SCAN+rVV10": -1.71, "r²SCAN": -1.53, "rev-vdW-DF2": -1.61, "PBE0-D3(BJ)": -1.54}}, "r²SCAN+rVV10": {"zero-point_energies_to_add_eV": {"products": 0.09}, "bare_film": {"M's_neighbours_Å": "O 2.28, O 2.29, O 2.36, O 2.41, O 2.55, O 2.75, O 2.85", "X's_neighbours_Å": "Si 1.59, Mg 2.15, Ca 2.29", "angles_at_X_from_M_degrees": [93, 143], "distances_Å": {"M–X": 2.29}, "Bader_charges": {"M": 1.62, "X": -1.6}, "gap_at_Γ_eV": {"r²SCAN+rVV10": 4.73, "PBE0-D3(BJ)": 6.69}}, "products": {"distances_Å": {"M–X": 4.06, "M–Y": 2.42, "Y–H": 1.45, "X–H": 1.01}, "Bader_charges": {"M": 1.65, "X": -1.54, "Y": -0.84, "H": 0.69}, "Y's_neighbours_Å": "Ca 2.28, Ca 2.42, Mg 2.42", "other_bonds_changed": {"made": {"Ca–O": 2, "Ca–F(Y)": 1, "Ca(M)–O": 2, "Mg–F(Y)": 1, "Mg–O": 5}, "parted": {"Ca–O": 7, "Ca(M)–O": 3, "Mg–O": 2}}, "gap_at_Γ_eV": {"r²SCAN+rVV10": 4.68, "PBE0-D3(BJ)": 6.61}}, "atoms_about_M_in_the_products_Å": "Ca(M) 0.00 0.00 0.00; O 0.77 1.10 1.83; O -0.63 -1.70 -1.44; O 2.14 -0.53 -0.92; O -1.21 1.88 -0.89; F(Y) 0.79 -1.97 1.17; O -2.47 -1.27 0.37; H(H) -0.30 -2.50 1.96; Ca 1.42 -2.91 -0.80; O -2.21 -0.46 2.88; O(X) -0.95 -3.01 2.55; O 2.94 -0.92 2.80; Mg 2.65 -2.89 2.43; O 2.90 -3.69 0.73; Mg -1.50 -1.74 4.27; Si -0.76 -4.64 2.54; O -3.54 -3.90 2.00; O 0.81 -4.89 2.87; O -3.16 -2.78 4.47; Si -3.25 -4.06 3.55; O -1.89 -5.04 3.73", "rates": {"25 °C": {"free_energy_of_reaction_eV": -1.21}, "400 °C": {"free_energy_of_reaction_eV": -0.64}, "900 °C": {"free_energy_of_reaction_eV": 0.1}}}, "doubts": ["Some of these results are doubtful; see the notes after them."], "notes_on_the_results": {"doubts": ["With the gas taken from the path's start, the film relaxes to a form 0.57 eV over its first, so energies over the bare film may be too high by as much."]}}, {"cell": 2, "atoms_M_and_X": [1, 63], "chosen_for": "being typical", "outcome": "Once put beside the bond, the molecule falls apart with no barrier. It was let go from a structure that the potential had relaxed with the molecule held together, which is no minimum, and which r²SCAN+rVV10 at 400 eV puts about 0.2 eV over the free gas. M and X stay bonded in the products.", "over_the_free_gas_and_the_bare_film_eV": {"products": {"r²SCAN+rVV10": -0.13, "r²SCAN": 0.08, "rev-vdW-DF2": -0.01, "PBE0-D3(BJ)": 0.16}}, "r²SCAN+rVV10": {"zero-point_energies_to_add_eV": {"products": 0.1}, "bare_film": {"M's_neighbours_Å": "O 2.26, O 2.27, O 2.35, O 2.48, O 2.51, O 2.57", "X's_neighbours_Å": "Si 1.60, Ca 2.26, Ca 2.44, Ca 2.82", "angles_at_X_from_M_degrees": [90, 117, 127], "distances_Å": {"M–X": 2.26}, "Bader_charges": {"M": 1.63, "X": -1.58}, "gap_at_Γ_eV": {"r²SCAN+rVV10": 4.63, "PBE0-D3(BJ)": 6.59}}, "products": {"distances_Å": {"M–X": 2.43, "M–Y": 2.56, "Y–H": 1.35, "X–H": 1.03}, "Bader_charges": {"M": 1.64, "X": -1.52, "Y": -0.83, "H": 0.68}, "Y's_neighbours_Å": "Ca 2.24, Ca 2.56", "other_bonds_changed": {"made": {"Ca–O": 2, "Ca–F(Y)": 1}, "parted": {"Ca–O(X)": 1, "Ca–O": 1}}, "gap_at_Γ_eV": {"r²SCAN+rVV10": 4.57, "PBE0-D3(BJ)": 6.52}}, "atoms_about_M_in_the_products_Å": "Ca(M) 0.00 0.00 0.00; O 0.50 -0.47 2.17; O 0.23 -0.69 -2.23; H(H) 1.44 1.91 0.10; O(X) 0.76 2.15 0.84; O -2.17 -0.62 -1.04; O -2.13 0.73 1.13; F(Y) 1.51 1.66 -1.23; O 1.77 -1.88 -0.38; O 2.94 0.30 0.87; O -1.14 2.78 -1.02; Si -0.14 3.32 0.10; Si 1.10 0.25 -3.16; Ca 2.05 1.40 2.65; O 2.68 0.26 -2.77; O 0.56 1.73 -3.51; O -1.07 3.81 1.37; O 0.93 4.53 -0.27; Si -0.36 3.66 2.87; Ca 2.81 2.81 -2.64; O 1.20 3.98 2.81; O 4.30 2.50 -0.95", "rates": {"25 °C": {"free_energy_of_reaction_eV": 0.38}, "400 °C": {"free_energy_of_reaction_eV": 0.96}, "900 °C": {"free_energy_of_reaction_eV": 1.72}}}, "doubts": ["Some of these results are doubtful; see the notes after them."], "notes_on_the_results": {"doubts": ["With the gas taken from the path's start, the film relaxes to a form 0.19 eV over its first, so energies over the bare film may be too high by as much."]}}, {"cell": 2, "atoms_M_and_X": [10, 31], "chosen_for": "being typical", "outcome": "The path has one saddle. The barrier counts from another minimum of the molecule's, which lies 0.13 eV under the path's start.", "over_the_free_gas_and_the_bare_film_eV": {"before the top": {"r²SCAN+rVV10": -0.74, "r²SCAN": -0.56, "rev-vdW-DF2": -0.53, "PBE0-D3(BJ)": -0.58}, "top": {"r²SCAN+rVV10": 0.06, "r²SCAN": 0.25, "rev-vdW-DF2": 0.26, "PBE0-D3(BJ)": 0.27}, "products": {"r²SCAN+rVV10": -0.25, "r²SCAN": -0.07, "rev-vdW-DF2": -0.01, "PBE0-D3(BJ)": -0.1}}, "barrier_eV": {"r²SCAN+rVV10": 0.8, "r²SCAN": 0.81, "rev-vdW-DF2": 0.79, "PBE0-D3(BJ)": 0.85}, "r²SCAN+rVV10": {"zero-point_energies_to_add_eV": {"before the top": 0.06, "top": 0.06, "products": 0.1}, "top's_imaginary_wavenumber_with_the_rest_of_the_film_held_per_cm": 209, "bare_film": {"M's_neighbours_Å": "O 2.26, O 2.32, O 2.38, O 2.39, O 2.43, O 2.95, O 2.96", "X's_neighbours_Å": "Si 1.63, Ca 2.32, Ca 2.43, Ca 2.56", "angles_at_X_from_M_degrees": [105, 110, 117], "distances_Å": {"M–X": 2.43}, "Bader_charges": {"M": 1.64, "X": -1.6}, "gap_at_Γ_eV": {"r²SCAN+rVV10": 4.63, "PBE0-D3(BJ)": 6.59}}, "before the top": {"distances_Å": {"M–X": 2.38, "M–Y": 2.37, "Y–H": 1.21, "X–H": 3.94}, "Bader_charges": {"M": 1.64, "X": -1.6, "Y": -0.81, "H": 0.68}, "Y's_neighbours_Å": "H 1.21, Ca 2.29, Ca 2.37, Ca 2.92", "other_bonds_changed": {"made": {"Ca–F(Y)": 1, "Mg–O": 1}}, "gap_at_Γ_eV": {"r²SCAN+rVV10": 4.6, "PBE0-D3(BJ)": 6.56}}, "top": {"distances_Å": {"M–X": 2.54, "M–Y": 2.89, "Y–H": 0.97, "X–H": 1.68}, "Bader_charges": {"M": 1.63, "X": -1.6, "Y": -0.8, "H": 0.74}, "other_bonds_changed": {"made": {"Ca–F(Y)": 1}}, "gap_at_Γ_eV": {"r²SCAN+rVV10": 4.61, "PBE0-D3(BJ)": 6.59}}, "products": {"distances_Å": {"M–X": 3.14, "M–Y": 2.27, "Y–H": 1.33, "X–H": 1.03}, "Bader_charges": {"M": 1.63, "X": -1.55, "Y": -0.81, "H": 0.68}, "Y's_neighbours_Å": "Ca 2.24, Ca 2.27", "other_bonds_changed": {"made": {"Ca–F(Y)": 1}}, "gap_at_Γ_eV": {"r²SCAN+rVV10": 4.65, "PBE0-D3(BJ)": 6.62}}, "atoms_about_M_at_the_top_Å": "Ca(M) 0.00 0.00 0.00; O 2.00 1.07 0.29; O -0.31 -0.52 2.23; O -0.27 1.95 -1.24; O -1.29 -0.92 -1.80; H(H) 2.16 -0.80 -0.91; O(X) 1.42 -2.10 -0.17; O -2.51 0.73 0.77; O -1.09 -2.51 0.76; F(Y) 2.25 -0.35 -1.77; Si 0.31 -3.25 0.23; Si 3.21 0.54 1.13; Ca 1.94 2.55 -1.43; O 0.61 -1.22 -3.75; Ca 2.18 -2.57 -2.44; O 4.32 -0.24 0.23; O 0.02 -4.24 -1.02; O 0.89 -4.06 1.50; Ca 2.78 -2.91 1.88; O 2.06 1.59 -3.61; O 4.38 -2.05 -1.59", "rates": {"25 °C": {"log10_prefactor_per_s": 12.7, "log10_rate_once_there_per_s": -0.7, "log10_rate_at_1_bar_per_s": -0.7, "its_range_over_the_methods": [-1.6, -0.7], "free_energy_of_reaction_eV": 0.27}, "400 °C": {"log10_prefactor_per_s": 13.1, "log10_rate_once_there_per_s": 7.2, "log10_rate_at_1_bar_per_s": 4.6, "its_range_over_the_methods": [3.0, 4.6], "free_energy_of_reaction_eV": 0.86}, "900 °C": {"log10_prefactor_per_s": 13.3, "log10_rate_once_there_per_s": 9.9, "log10_rate_at_1_bar_per_s": 5.0, "its_range_over_the_methods": [4.1, 5.0], "free_energy_of_reaction_eV": 1.63}}}}, {"cell": 3, "atoms_M_and_X": [4, 65], "chosen_for": "a low top", "outcome": "Once put beside the bond, the molecule falls apart with no barrier. It was let go from a structure that the potential had relaxed with the molecule held together, which is no minimum, and which r²SCAN+rVV10 at 400 eV puts about 0.9 eV under the free gas. M and X stay bonded in the products.", "over_the_free_gas_and_the_bare_film_eV": {"products": {"r²SCAN+rVV10": -1.7, "r²SCAN": -1.53, "rev-vdW-DF2": -1.44, "PBE0-D3(BJ)": -1.55}}, "r²SCAN+rVV10": {"zero-point_energies_to_add_eV": {"products": 0.08}, "bare_film": {"M's_neighbours_Å": "O 2.26, O 2.31, O 2.36, O 2.52, O 2.58, O 2.60", "X's_neighbours_Å": "Si 1.62, Ca 2.19, Ca 2.31", "angles_at_X_from_M_degrees": [108, 132], "distances_Å": {"M–X": 2.31}, "Bader_charges": {"M": 1.66, "X": -1.56}, "gap_at_Γ_eV": {"r²SCAN+rVV10": 4.42, "PBE0-D3(BJ)": 6.39}}, "products": {"distances_Å": {"M–X": 2.51, "M–Y": 2.28, "Y–H": 2.29, "X–H": 1.05}, "Bader_charges": {"M": 1.67, "X": -1.52, "Y": -0.87, "H": 0.67}, "Y's_neighbours_Å": "Mg 1.98, Mg 2.24, Ca 2.28", "other_bonds_changed": {"made": {"Mg–F(Y)": 2}}, "gap_at_Γ_eV": {"r²SCAN+rVV10": 4.44, "PBE0-D3(BJ)": 6.41}}, "atoms_about_M_in_the_products_Å": "Ca(M) 0.00 0.00 0.00; O 1.92 -1.05 0.49; F(Y) 1.69 1.53 0.00; O -1.93 1.00 0.91; O 0.53 0.55 2.34; O(X) 0.34 1.14 -2.21; O -0.27 -1.18 -2.54; O -1.40 -2.49 0.28; H(H) 1.39 1.25 -2.25; Mg 2.40 0.46 1.84; Si -0.12 0.16 -3.48; Mg 3.55 1.85 -0.60; O 2.73 1.41 -2.72; Ca -1.00 2.87 -2.78; O -1.56 0.79 -3.93; O 3.79 1.81 1.51; O 2.07 3.66 2.03; O 0.94 0.04 -4.67; Si 2.65 3.01 -3.12; O 1.14 3.57 -3.46", "rates": {"25 °C": {"free_energy_of_reaction_eV": -1.2}, "400 °C": {"free_energy_of_reaction_eV": -0.6}, "900 °C": {"free_energy_of_reaction_eV": 0.18}}}}, {"cell": 3, "atoms_M_and_X": [4, 72], "chosen_for": "being typical", "outcome": "The path has one saddle. The barrier counts from another minimum of the molecule's, which lies 0.51 eV under the path's start. With the rest of the film held, the reacting atoms have no unstable vibration at the top, so their softest stands in for it, and any rate is rougher. M and X stay bonded in the products.", "over_the_free_gas_and_the_bare_film_eV": {"before the top": {"r²SCAN+rVV10": -0.69, "r²SCAN": -0.51, "rev-vdW-DF2": -0.5, "PBE0-D3(BJ)": -0.53}, "top": {"r²SCAN+rVV10": 0.11, "r²SCAN": 0.29, "rev-vdW-DF2": 0.28, "PBE0-D3(BJ)": 0.29}, "products": {"r²SCAN+rVV10": -0.25, "r²SCAN": -0.07, "rev-vdW-DF2": -0.07, "PBE0-D3(BJ)": -0.05}}, "barrier_eV": {"r²SCAN+rVV10": 0.8, "r²SCAN": 0.8, "rev-vdW-DF2": 0.78, "PBE0-D3(BJ)": 0.82}, "r²SCAN+rVV10": {"zero-point_energies_to_add_eV": {"before the top": 0.05, "top": 0.09, "products": 0.1}, "bare_film": {"M's_neighbours_Å": "O 2.26, O 2.31, O 2.36, O 2.52, O 2.58, O 2.60", "X's_neighbours_Å": "Si 1.59, Mg 1.96, Ca 2.36", "angles_at_X_from_M_degrees": [104, 129], "distances_Å": {"M–X": 2.36}, "Bader_charges": {"M": 1.66, "X": -1.61}, "gap_at_Γ_eV": {"r²SCAN+rVV10": 4.42, "PBE0-D3(BJ)": 6.39}}, "before the top": {"distances_Å": {"M–X": 2.37, "M–Y": 2.54, "Y–H": 1.06, "X–H": 4.02}, "Bader_charges": {"M": 1.66, "X": -1.61, "Y": -0.82, "H": 0.71}, "Y's_neighbours_Å": "H 1.06, Mg 2.13, Ca 2.54", "other_bonds_changed": {"made": {"Mg–F(Y)": 1}}, "gap_at_Γ_eV": {"r²SCAN+rVV10": 4.53, "PBE0-D3(BJ)": 6.49}}, "top": {"distances_Å": {"M–X": 2.6, "M–Y": 2.23, "Y–H": 1.89, "X–H": 1.0}, "Bader_charges": {"M": 1.63, "X": -1.54, "Y": -0.86, "H": 0.69}, "other_bonds_changed": {"made": {"Mg–F(Y)": 1}}, "gap_at_Γ_eV": {"r²SCAN+rVV10": 4.3, "PBE0-D3(BJ)": 6.27}}, "products": {"distances_Å": {"M–X": 2.71, "M–Y": 2.25, "Y–H": 3.2, "X–H": 1.01}, "Bader_charges": {"M": 1.65, "X": -1.53, "Y": -0.87, "H": 0.67}, "Y's_neighbours_Å": "Mg 1.99, Mg 2.10, Ca 2.25", "other_bonds_changed": {"made": {"Mg–F(Y)": 2}}, "gap_at_Γ_eV": {"r²SCAN+rVV10": 4.31, "PBE0-D3(BJ)": 6.27}}, "atoms_about_M_at_the_top_Å": "Ca(M) 0.00 0.00 0.00; O 1.96 -0.68 0.77; F(Y) 0.97 1.83 0.83; O 0.22 1.39 -1.76; O -0.22 -0.97 -2.18; H(H) -0.80 1.83 1.50; O(X) -1.71 1.43 1.34; O -1.29 -2.16 0.73; O 0.37 0.65 3.00; Mg 2.15 0.76 2.18; Mg -2.06 0.24 3.09; Si -2.77 2.56 0.76; O -1.90 3.52 -0.21; Mg 3.68 2.05 -0.34; O -3.87 1.72 -0.07; Si -0.01 1.91 3.94; O -0.39 3.20 2.98; O 3.62 2.07 1.74; O -3.99 0.40 2.92; O 2.09 3.98 2.46; O -3.35 3.61 1.84", "rates": {"25 °C": {"log10_prefactor_per_s": 11.8, "log10_rate_once_there_per_s": -1.6, "log10_rate_at_1_bar_per_s": -1.6, "its_range_over_the_methods": [-2.1, -1.4], "free_energy_of_reaction_eV": 0.28}, "400 °C": {"log10_prefactor_per_s": 12.3, "log10_rate_once_there_per_s": 6.4, "log10_rate_at_1_bar_per_s": 3.6, "its_range_over_the_methods": [2.2, 3.6], "free_energy_of_reaction_eV": 0.87}, "900 °C": {"log10_prefactor_per_s": 12.5, "log10_rate_once_there_per_s": 9.1, "log10_rate_at_1_bar_per_s": 4.2, "its_range_over_the_methods": [3.4, 4.2], "free_energy_of_reaction_eV": 1.64}}}}], "run_times": ["r²SCAN+rVV10 relaxation of the film alone, in VASP, 3 runs (110 atoms): 243 to 399 s each on 16 vCPUs (Intel Xeon).", "a search for the reaction's paths with the learned potential PET-MAD and D3(BJ), 3 runs (112 atoms): 6,041 to 7,472 s each on 8 vCPUs (AMD EPYC, Intel Xeon).", "r²SCAN+rVV10 search for the saddle and its two sides, in VASP, with the learned potential PET-MAD choosing the steps, 6 runs (112 atoms): 532 to 2,888 s each on 16 vCPUs (AMD EPYC, Intel Xeon).", "r²SCAN+rVV10 relaxation of the products, in VASP, with the learned potential PET-MAD choosing the steps, 6 runs (112 atoms): 211 to 327 s each on 16 vCPUs (AMD EPYC, Intel Xeon).", "single points in r²SCAN+rVV10, then rev-vdW-DF2, then r²SCAN, then PBE0-D3(BJ), in VASP, 14 runs (2 to 112 atoms): 238 to 2,417 s each on 16 vCPUs (AMD EPYC, Intel Xeon).", "r²SCAN+rVV10 vibrations of the reacting atoms, by finite differences, in VASP, 16 runs (110 to 112 atoms): 628 to 2,064 s each on 16 vCPUs (AMD EPYC, Intel Xeon).", "r²SCAN+rVV10 single points with no spin, opposed spins and as a triplet, in VASP, 8 runs (112 atoms): 528 to 1,899 s each on 16 vCPUs (AMD EPYC, Intel Xeon).", "r²SCAN+rVV10 relaxation of the film once the gas is taken out, in VASP, with the learned potential PET-MAD choosing the steps, 6 runs (110 atoms): 385 to 813 s each on 16 vCPUs (AMD EPYC, Intel Xeon).", "r²SCAN+rVV10 relaxation and vibrations of the free gas, in VASP (2 atoms): 341 s on 16 vCPUs (Intel Xeon)."]}